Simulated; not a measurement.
{"formula": "Mn2Pd3Zn", "space_group": "P2/m", "property": "orbital make-up of the electronic states", "method": {"name": "r²SCAN, with Löwdin's projections of the states", "program": "our DFT code", "known_error": "In our tests on 61 crystals, our DFT code and VASP agreed within 0.05 eV on a centre and 1 point on a share nine times in ten, but another choice of orbitals often changes a share by 10 to 60% of itself, and typically moves a centre by 0.1 eV, or by 0.3 for an early metal's d and 0.7 for a metal's p."}, "notes": ["Our DFT code projects the states on free atoms' orbitals, made orthogonal by Löwdin's method, and our own script averages over energy, so counts and shares are approximate.", "A shell's centre is the mean energy of the middle 80% of its filled states, over all its element's atoms, and its marks are the means around their 10% and 90% points. Its count includes its share of the bonds, so a formally empty shell has one too.", "In our tests against measurement (in arXiv:1505.05245 and arXiv:2007.11150), r²SCAN put the d states of Zn and Cd 1.6 to 3.2 eV too high.", "Energies are from the Fermi level, and states are counted down to −12 eV, or −17 for Zn 3d. A shell may have gaps between its marks, so its centre is a mean and needn't be a level. Weight in a distant band can pull a mark far out, and the centre too.", "Densities of states are of both spins, and are converged to about 5%, except beside narrow peaks and in dips. Those at the Fermi level are averaged over about 0.1 eV, so beside a steep edge they take in its tail.", "The remaining notes are on the crystal's structure and ground state.", "r²SCAN can give a metal moments that are too large, or that the real one lacks, and can choose the wrong order.", "r²SCAN's large moments on Mn made several metals' volumes over 5% too large in our tests."], "caution": "Some of these results are doubtful; see the notes after them.", "values": {"filled_shells": {"Mn 3d": {"electrons_per_atom": 5.4, "centre_eV": -3.78, "lower_mark_eV": -5.3, "upper_mark_eV": -2.0}, "Pd 4d": {"electrons_per_atom": 9.5, "centre_eV": -3.65, "lower_mark_eV": -5.5, "upper_mark_eV": -2.0}, "Zn 3d": {"electrons_per_atom": 10.0, "centre_eV": -7.58, "lower_mark_eV": -7.8, "upper_mark_eV": -6.8}}, "states_at_the_fermi_level_per_eV_per_atom": 0.14, "mean_states_per_eV_per_atom_in_ranges_from_the_fermi_level": {"−1.5 to 0 eV": 0.27, "−0.3 to 0 eV": 0.13, "0 to 0.3 eV": 0.21, "0 to 1.5 eV": 0.79}, "shares_at_the_fermi_level_percent": {"Mn 3d": 19, "Pd 4d": 16, "the rest": 65}, "states_at_the_fermi_level_per_eV_per_atom_of_its_element": {"Mn 3d": 0.079, "Pd 4d": 0.044, "Zn 3d": 0.002}}, "structure": {"cell": {"a": 4.547, "b": 2.866, "c": 6.73, "beta": 98.05}, "sites": [["Mn", "2m", 0.1584, 0, 0.3395], ["Pd", "1b", 0, 0.5, 0], ["Pd", "2n", 0.3468, 0.5, 0.6731], ["Zn", "1d", 0.5, 0, 0]], "relaxed_in": "r²SCAN", "starting_structure": "a calculated one from the Alexandria database"}, "ground_state": {"method": "r²SCAN", "program": "our DFT code", "energy_above_hull_meV_per_atom": 12, "magnetic_order": "antiferromagnetic"}, "notes_on_the_results": {"notes": ["Within 1.5 eV of the Fermi level the density of states, per eV and atom and averaged over about 0.1 eV, is highest (1.34) at +1.30 eV. Within 1.5 eV of the Fermi level it is lowest (0.12) at −0.15 eV.", "The rest of the states lies in shells that aren't named, such as most elements' outer s, or in no orbital, as between the atoms. At the Fermi level it is so large that the named shells are a poor description. Most metals' empty p shells aren't projected on, so their neighbours' counts and shares take in part of that weight.", "The remaining notes are on the crystal's structure and ground state.", "The crystal's relaxation began in space group Cmmm with 6 atoms in the primitive cell, and didn't keep that symmetry."]}, "run_times": {"this_property": ["Our DFT code, r²SCAN single point with density of states (12 atoms, 384 k-points, 1,960-point k-mesh for the density of states, spin-polarised): 62 s on 16 vCPUs (AMD EPYC)."]}}